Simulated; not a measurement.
{"formula": "Sc4Au5In", "space_group": "P4/mmm", "property": "electric field gradients and quadrupole couplings", "method": {"name": "r²SCAN", "program": "dft", "known_error": "These runs use's own PAW data, which differ from the ground state's."}, "notes": ["The gradients are for atoms at rest. Vzz is the tensor's principal value of largest size. A coupling is the size of eQVzz/h, for the isotope's tabulated quadrupole moment Q (Stone, IAEA, INDC(NDS)-0833, 2021). A site's number counts its element's sites in the structure's order.", "Spin–orbit coupling is left out, which can move the gradients at and beside Au and In. In our tests it moved some heavy elements' by next to nothing, and Bi's in Bi₂Se₃ by over half."], "caution": "Some of these results are doubtful; see the notes after them.", "structure": {"cell": {"a": 3.416, "c": 16.746}, "sites": [["Sc", "2g", 0, 0, 0.0999], ["Sc", "2g", 0, 0, 0.3008], ["Au", "1c", 0.5, 0.5, 0], ["Au", "2h", 0.5, 0.5, 0.199], ["Au", "2h", 0.5, 0.5, 0.3895], ["In", "1b", 0, 0, 0.5]], "relaxed_in": "r²SCAN", "starting_structure": "a calculated one from the Alexandria database"}, "values": {"sites": {"Sc1": {"Vzz_1e21_V_per_m2": -0.43, "asymmetry": 0.0, "isotope": "45Sc", "quadrupole_coupling_size_MHz": 2.28, "highest_NQR_line_MHz": 0.488}, "Sc2": {"Vzz_1e21_V_per_m2": 0.33, "asymmetry": 0.0, "isotope": "45Sc", "quadrupole_coupling_size_MHz": 1.78, "highest_NQR_line_MHz": 0.381}, "Au1": {"Vzz_1e21_V_per_m2": 3.9, "asymmetry": 0.0, "Vzz_axis": "along c", "isotope": "197Au", "quadrupole_coupling_size_MHz": 51.6, "highest_NQR_line_MHz": 25.8}, "Au2": {"Vzz_1e21_V_per_m2": 2.5, "asymmetry": 0.0, "Vzz_axis": "along c (towards a neighbouring Au)", "isotope": "197Au", "quadrupole_coupling_size_MHz": 33.1, "highest_NQR_line_MHz": 16.5}, "Au3": {"Vzz_1e21_V_per_m2": -6.17, "asymmetry": 0.0, "Vzz_axis": "along c", "isotope": "197Au", "quadrupole_coupling_size_MHz": 81.6, "highest_NQR_line_MHz": 40.8}, "In": {"Vzz_1e21_V_per_m2": -11.3, "asymmetry": 0.0, "isotope": "115In", "quadrupole_coupling_size_MHz": 211, "highest_NQR_line_MHz": 35.2}}}, "ground_state": {"method": "r²SCAN", "program": "dft", "energy_above_hull_meV_per_atom": 81, "magnetic_order": "none"}, "notes_on_the_results": {"notes": ["At Au2, a coarser mesh of k-points changes the gradient by 7%.", "By Löwdin's projections in the DFT code, Au1's d orbitals hold 9.61 electrons, and dxy + dx²−y² − (dxz + dyz)/2 − dz² is −0.01, with z along the axis of Vzz; Au2's d orbitals hold 9.61 electrons, and dxy + dx²−y² − (dxz + dyz)/2 − dz² is −0.01, with z along the axis of Vzz; Au3's d orbitals hold 9.61 electrons, and dxy + dx²−y² − (dxz + dyz)/2 − dz² is −0.01, with z along the axis of Vzz. These counts move charge from anions to cations, so they compare only between sites with like neighbours, and to about 0.03 electron. A positive imbalance makes Vzz more positive, but uneven p orbitals, which aren't counted, often outweigh it.", "The gradient at Au1, Au2 and Au3 is less sure than the known error says. Those of linear gold(I) were 11 to 38% too small, and those of square-planar gold(III) up to 1.9 mm/s off, most of all where the measured one is near zero.", "At Sc1, Sc2 and In, a coarser mesh of k-points may change the gradient by up to a quarter, or by 0.04 × 10²¹ V/m² where it is small."]}, "run_times": {"this_property": ["r²SCAN single point with electric field gradients (10 atoms, 2,028 k-points): 1.9 min on 4 vCPUs (Intel Xeon).", "r²SCAN single point with electric field gradients on a coarser k-mesh as a check (10 atoms, 1,014 k-points): 26 s on 4 vCPUs (Intel Xeon).", "r²SCAN single point (10 atoms, 484 k-points): 64 s on 4 vCPUs (Intel Xeon).", "Together these used 14 vCPU-minutes."]}}